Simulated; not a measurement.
{"formula": "SrV(BO3)2", "space_group": "P-1", "property": "orbital make-up of the electronic states", "method": {"name": "r²SCAN+U (U = 1 eV on V), with Löwdin's projections of the states", "program": "our DFT code", "known_error": "In our tests on eleven compounds of Cr to Ni, VASP's U, which acts on other orbitals than our DFT code's, gave the d states 1 to 9 points more of the valence edge, in one made the lowest empty state another band's, and moved the d states' centre up by up to 0.4 eV and the anion's p down by up to 0.6 in the five where those were compared, while another choice of orbitals often changes a share by 10 to 60% of itself."}, "notes": ["Our DFT code projects the states on free atoms' orbitals, made orthogonal by Löwdin's method, and our own script averages over energy, so counts and shares are approximate.", "A shell's centre is the mean energy of the middle 80% of its filled states, over all its element's atoms, and its marks are the means around their 10% and 90% points. Its count includes its share of the bonds, so a formally empty shell has one too.", "What a shell has below the lowest energy that is counted, as in the 2s bands of N, O and F, is left out, so its count can be short.", "Energies are from the valence-band top, and states are counted down to −12 eV. A shell may have gaps between its marks, so its centre is a mean and needn't be a level. Weight in a distant band can pull a mark far out, and the centre too.", "The U lowers the filled states of the shell that it acts on and raises the empty ones, so these figures depend on its size.", "The shares of the highest filled and the lowest empty state are means over any states that are degenerate with them. Those within 0.3 eV can differ, since a flatter band nearby can outweigh that state.", "The rest of the states lies in shells that aren't named, such as most elements' outer s, or in no orbital, as between the atoms. Most metals' empty p shells aren't projected on, so their neighbours' counts and shares take in part of that weight.", "The empty d shell of Sr is projected on for the shares, and not for the counts.", "The d shell of Sr is wide enough to take in part of the neighbours' states, so its weight in the filled states can be too high.", "The remaining notes are on the crystal's structure and ground state.", "r²SCAN+U can choose the wrong magnetic order, or give one to a crystal that really has none.", "A U can give moments to a compound with one d electron that really has none, as it does the metal SrVO₃, and VO₂, whose ions really pair."], "caution": "The crystal's structure or ground state is in some doubt; see the notes after the results.", "structure": {"cell": {"a": 4.848, "b": 4.849, "c": 6.019, "alpha": 90, "beta": 112.95, "gamma": 118.79}, "sites": [["Sr", "1a", 0, 0, 0], ["V", "1g", 0, 0.5, 0.5], ["B", "2i", 0.4682, 0.2296, 0.6992], ["O", "2i", 0.218, 0.5242, 0.2837], ["O", "2i", 0.2242, 0.3028, 0.6992], ["O", "2i", 0.408, 0.9274, 0.7133]], "relaxed_in": "r²SCAN+U (U = 1 eV on V)", "starting_structure": "a calculated one from the Alexandria database"}, "values": {"filled_shells": {"V 3d": {"electrons_per_atom": 2.9, "centre_eV": -3.5, "lower_mark_eV": -6.9, "upper_mark_eV": -0.1}, "B 2p": {"electrons_per_atom": 1.0, "centre_eV": -5.44, "lower_mark_eV": -6.5, "upper_mark_eV": -3.4}, "O 2p": {"electrons_per_atom": 5.0, "centre_eV": -3.75, "lower_mark_eV": -6.8, "upper_mark_eV": -1.6}}, "shares_within_0.3_eV_of_the_valence_band_top_percent": {"V 3d": 64, "O 2p": 31, "B 2p": 2, "Sr 4d": 1, "the rest": 2}, "shares_within_0.3_eV_of_the_conduction_band_bottom_percent": {"V 3d": 79, "O 2p": 16, "B 2p": 2, "Sr 4d": 1, "the rest": 2}, "shares_of_the_highest_filled_state_percent": {"V 3d": 60, "O 2p": 37, "B 2p": 1, "the rest": 2}, "shares_of_the_lowest_empty_state_percent": {"V 3d": 83, "O 2p": 11, "B 2p": 3, "Sr 4d": 1, "the rest": 1}}, "ground_state": {"method": "r²SCAN+U", "program": "our DFT code", "energy_above_hull_meV_per_atom": 47, "magnetic_order": "antiferromagnetic"}, "notes_on_the_results": {"notes": ["The remaining notes are on the crystal's structure and ground state.", "The electrons with a U may settle in several states, and this is the lowest that a search found in this cell."]}, "run_times": {"this_property": ["Our DFT code, r²SCAN+U single point with density of states, 2 runs (20 atoms, 100 k-points, 960-point k-mesh for the density of states, spin-polarised): 1.7 to 2.3 min each on 16 vCPUs (AMD EPYC).", "Of these, the runs added for the analysis of the shells (methods run: r²SCAN+U) used 28 vCPU-minutes.", "Of these, the runs added for the analysis of the band edges (methods run: r²SCAN+U) used 37 vCPU-minutes.", "A calculation may also rest on runs that weren't added for it."]}}